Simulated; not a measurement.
{"formula": "AgGaSe2", "space_group": "I-42d", "property": "point defect", "of": {"defect": "Sr on Ag's site"}, "method": {"name": "r²SCAN+rVV10 supercell at one k-point, searched from several starting structures in PBEsol, corrected for its size, and set against HSE06's band edges", "program": "VASP 6.6.1, with our DFT code for the band edges and the permittivity, and pydefect 0.10.1 for the correction"}, "notes": ["Charges from +1 to −1 were calculated, in a supercell of 48 atoms whose images lie 10.9 Å apart. There, at one mean-value k-point, away from Γ, VASP relaxed ten defect structures with PBEsol, and then, with r²SCAN+rVV10, the best at each charge that the defect held. A relaxation stops, often at its first step in the second functional, once it is predicted to gain under 4 meV more in the first or 8 meV in the second, and that gain is counted. One that runs out of steps may have up to 50 meV left. The size correction (after Kumagai and Oba) uses a static permittivity of 10.4.", "Only the nearest neighbours are listed, so longer bonds may be left out.", "The remaining notes are on the crystal's structure and ground state.", "r²SCAN+rVV10 puts Cu's and Ag's filled d levels too high, so such a compound's gap is typically 0.6 to 1.1 eV too narrow, and can close."], "caution": "Some of these results are doubtful; see the notes after them.", "values": {"stable_charges": null, "transition_levels": null, "formation_energy_with_fermi_level_at_valence_band_top_eV": null, "formation_energy_with_fermi_level_in_mid_gap_eV": null}, "structure": {"cell": {"a": 5.989, "c": 10.916}, "sites": [["Ag", "4a", 0, 0, 0], ["Ga", "4b", 0, 0, 0.5], ["Se", "8d", 0.2813, 0.25, 0.125]], "relaxed_in": "r²SCAN+rVV10", "starting_structure": "a calculated one from the Open Quantum Materials Database"}, "ground_state": {"method": "r²SCAN+rVV10", "program": "our DFT code", "energy_above_hull_meV_per_atom": 0, "magnetic_order": "none"}, "notes_on_the_results": {"notes": ["The band edges are HSE06's, by our DFT code, 1.4 eV apart. Aligned by the mean electrostatic potential, HSE06's valence-band top lies 0.35 eV below r²SCAN+rVV10's, and its conduction-band bottom 0.27 eV above r²SCAN+rVV10's, whose gap is 0.82 eV with the supercell's settings. Unless it is said below, a deep level stays put while those edges move, so its depth changes by that edge's shift.", "The defect's levels aren't settled, since at a charge of −1 the whole cell rearranged. Started from the same rearrangement, the perfect supercell gains nothing that matters in PBEsol, so the rearrangement is the defect's own, and reaches too far for this cell.", "The study goes on without counting those runs of the defect, so none of the numbers below is settled. That leaves no calculated state at a charge of −1, though one there may be stable. It may lie far lower, so any formation energy below may be far too high, and any charge beyond those that were calculated is a guess. As the Fermi level rises through the gap, the defect's charge goes from +1 to 0. (+1/0) is shallow: no deeper state of its electron was found, and a hydrogen-like model with a calculated band mass of 0.12 free-electron masses binds it by roughly 0.015 eV.", "At a charge of +1, it has 4 Se at 2.90 Å, where Ag had 4 Se at 2.63 Å.", "Formation energy, not settled: 1.40 eV with the Fermi level in mid-gap (0.68 eV at the valence-band top and 2.11 eV at the conduction-band bottom), under the conditions of growth that favour the defect most, with chemical potentials, counted from the elements at 0 K, of −4.49 eV for Sr and 0.00 eV for Ag, in equilibrium with elemental Ag and solid SrGa₂Se₄ from the Materials Project.", "At a charge of −1 at least one starting structure didn't settle, or rearranged the whole cell, and is left out. At a charge of −1 the extra electrons spread widely from each of the search's usual starting structures that settled in PBEsol, whose conduction band lies too low. So four distorted starting structures were relaxed again at a k-point where that band lies 0.54 eV higher. The lowest structure that kept those electrons localised is the best at that charge back at the usual k-point, but its distortion reaches too far for this cell. A DX centre isn't ruled out.", "These further numbers aren't settled. A state at a charge of −1 isn't counted, since the whole cell rearranged. If it is counted, then by r²SCAN+rVV10's own states, at +1 and −1, the uncounted state at a charge of −1 misses being stable by 0.24 eV.", "The remaining notes are on the crystal's structure and ground state.", "The crystal's relaxation began in space group Cc with 8 atoms in the primitive cell, and ended within 0.03 Å of the higher symmetry of space group I-42d.", "An estimate puts this formula's other structure higher. It rests on a stored DFT result in our DFT code's r²SCAN+rVV10."], "on_the_method": {"known_error": "Twenty donors' levels were 0.15 eV from measured ones on average, but the seven deeper than 0.1 eV were 0.4 off and the worst 1.4; formation energies were 0.5 eV off for Schottky and Frenkel pairs, nearly all in halides, and a like calculation of neutral oxygen vacancies was 0.8 eV off."}}, "run_times": {"this_property": ["Our DFT code, r²SCAN single point, 2 runs (8 atoms): 10 s (60 k-points) and 26 s (200 k-points) on 4 vCPUs (AMD EPYC).", "Our DFT code, r²SCAN single point with band energies (8 atoms, 120 k-points, bands at 172 k-points): 15 s on 16 vCPUs (AMD EPYC).", "Our DFT code, r²SCAN single point with band energies, 2 runs (8 atoms): 17 s (5×5×5 k-mesh, bands at 4 k-points) and 19 s (120 k-points, bands at 5 k-points) on 4 vCPUs (AMD EPYC).", "Our DFT code, HSE06 single point with band energies (8 atoms, 75 k-points, bands at 3 k-points): 1.8 min on 16 vCPUs (AMD EPYC).", "Our DFT code, r²SCAN DFPT Γ-point phonons, permittivity and Born charges with their ground state (8 atoms, 120 k-points, further k-points of its own for the field's response): 1.8 min on 16 vCPUs (AMD EPYC).", "pydefect, finite-size charge corrections, 11 runs: 2 to 3 s each on 4 vCPUs, summing to 25 s.", "Its runs, timed or not, include those on the perfect crystal, and any on an element, but not those behind its hull of competing phases."]}}